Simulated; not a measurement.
{"formula": "Sc2S3", "space_group": "C2/m", "property": "band gap under pressure", "method": {"name": "r²SCAN, from cells of slightly less and more volume with the shape and atoms relaxed, at 0 K", "program": "dft", "known_error": "In our tests of r²SCAN on nine mostly stiff crystals without moments, the gap's dE/d ln V was on average 1.0 eV from the measured one and its dE/dP 7 meV per GPa, though a soft crystal's error per GPa can be many times that."}, "notes": ["The remaining notes are on the crystal's structure and ground state.", "The gap in r²SCAN is typically 20 to 30% too narrow, by our tests."], "structure": {"cell": {"a": 6.404, "b": 11.076, "c": 6.37, "beta": 109.55}, "sites": [["Sc", "2a", 0, 0, 0], ["Sc", "2d", 0, 0.5, 0.5], ["Sc", "4g", 0, 0.3328, 0], ["S", "4i", 0.2622, 0, 0.7556], ["S", "8j", 0.2487, 0.338, 0.7595]], "relaxed_in": "r²SCAN", "starting_structure": "a calculated one from the Materials Project"}, "values": {"gap_slope_with_pressure_meV_per_GPa": -57.3, "gap_slope_with_log_volume_eV": 3.51, "least_direct_gap_slope_with_log_volume_eV": 1.36, "hydrostatic_bulk_modulus_GPa": 61.3}, "ground_state": {"method": "r²SCAN", "program": "dft", "energy_above_hull_meV_per_atom": 0, "band_gap_eV": 1.31, "magnetic_order": "none"}, "notes_on_the_results": {"notes": ["With 2% less and more volume (steps of 0.02 in ln V), and the shape and atoms relaxed, the pressure changes by +1.28 and −1.17 GPa, which is a bulk modulus of 61.3 GPa. Each 1% of volume changes a by 0.32%, b by 0.30% and c by 0.38%, and the angles too.", "The r²SCAN gap changes by −72 meV when squeezed and by +69 meV when stretched, so dE/d ln V is 3.51 eV and dE/dP is −57.3 meV per GPa.", "The least direct gap changes by −27 meV when squeezed and by +28 meV when stretched, so its dE/d ln V is 1.36 eV and its dE/dP is −22.1 meV per GPa."]}, "run_times": {"this_property": ["r²SCAN relaxation in a fixed cell, 7 runs (10 atoms, 192 k-points): from 7 s (2 steps) to 13 s (3 steps) on 16 vCPUs, summing to 74 s.", "r²SCAN single point with band energies, 3 runs (10 atoms, bands at 58 k-points): from 8 s (36 k-points) to 12 s (40 k-points) on 4 vCPUs (AMD EPYC), summing to 31 s.", "Together these used 22 vCPU-minutes."]}}